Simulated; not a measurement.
{"formula": "Nb4W5Mo", "space_group": "P4/mmm", "property": "Bader charges", "method": {"name": "r²SCAN, with Bader's analysis of the density", "program": "our DFT code", "known_error": "In our tests on over 100 crystals, our DFT code's and VASP's mean charges of an element differed by 0.01 e in the median, and by about 0.3 e at most, in perchlorates, where our DFT code's match a calculation with all the electrons."}, "notes": ["Sites are numbered by element in the order of the structure's list, and are given only where an element's atoms differ by 0.05 e or more.", "A Bader charge is not an oxidation state: in a salt it's usually smaller, and in an alloy it also counts how the atoms share the space.", "Our own script averages the atoms' charges, and gives any maximum of the density on a bond between two like atoms of a non-metal or metalloid to those atoms.", "Electrons between the atoms, as in an electride, count as an atom's unless the density has a maximum there.", "The values leave out spin–orbit coupling."], "values": {"mean_charges_e": {"Nb": 0.7, "W": -0.57, "Mo": 0.05}, "charges_of_unlike_sites_e": {"W1": -0.69, "W2": -0.69, "W3": -0.38}, "mean_basin_volumes_Å3": {"Nb": 14.2, "W": 18.8, "Mo": 15.4}}, "structure": {"cell": {"a": 3.211, "c": 16.1}, "sites": [["Nb", "2g", 0, 0, 0.1008], ["Nb", "2g", 0, 0, 0.3017], ["W", "1c", 0.5, 0.5, 0], ["W", "2h", 0.5, 0.5, 0.202], ["W", "2h", 0.5, 0.5, 0.4037], ["Mo", "1b", 0, 0, 0.5]], "relaxed_in": "r²SCAN", "starting_structure": "a calculated one from the Alexandria database"}, "ground_state": {"method": "r²SCAN", "program": "our DFT code", "energy_above_hull_meV_per_atom": 31, "magnetic_order": "none"}, "run_times": {"this_property": ["Our DFT code, r²SCAN single point with Bader charges (10 atoms, 512 k-points): 34 s on 4 vCPUs (AMD EPYC)."]}}